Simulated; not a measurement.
{"material": "monolayer ZrSe₂ on Re(0001)", "family": "contacts to monolayer semiconductors", "design": {"channel": "ZrSe2", "contact": "Re", "face": null}, "system": "monolayer ZrSe₂ on Re(0001)", "channel": "ZrSe₂", "contact": "Re", "contact_structure": "hcp", "contact_face": "(0001)", "method": "One unstrained sheet on a slab of the contact, relaxed in r²SCAN+rVV10 by our DFT code, with 0.1 eV of Gaussian smearing, from a structure that the learned potential PET-MAD had chosen and relaxed. The Fermi level and the electrostatic potential are from r²SCAN+rVV10 single points in our DFT code. The work of separation is from r²SCAN+rVV10 single points on the whole and its two parts, in our DFT code. The free sheet's HSE06 band edges, from our DFT code, with corrections for spin–orbit coupling and the k-mesh from r²SCAN+rVV10 in VASP 6.6.1 (our patched build), are placed by the electrostatic potential at the sheet's innermost atoms. The values are the cells' weighted mean. The sheet can shift the work function even of this contact's underside, so that is taken from a single point on each bare slab, with the contact's atoms left in place, in r²SCAN+rVV10 in our DFT code. The change in the vacuum level is counted from that bare underside too, so it includes any change that the sheet makes by moving the contact's top atoms.", "check_against_measurements": {"summary": "Against published spectra of 18 monolayers on clean conductors (such as those of Bruix et al.), hole barriers were 0.20 eV off (root mean square, and 0.64 at worst), and the change from one channel to another 0.13 eV off, while three monolayer transistors' electron barriers (Xing et al. and Liu et al.) were 0.16 to 0.63 eV under the calculated ones. The change from one contact to another is much less sure: in those spectra it was 0.23 eV off, no better than predicting no change (0.20), and in devices, mostly of thicker flakes that were calculated as one sheet, it was 0.34 eV off against 0.42, a gain that rests on one laboratory's series, with only 5 of 14 large calculated changes measured at half their size or more. One more measured contact gave no result, as its relaxation didn't settle. A later comparison, with one spectrum each of MoSSe, WSSe, PtTe₂, phosphorene, arsenene and PbI₂ (such as that of Sakano et al.), was worse: their hole barriers were 0.38 eV off (0.73 for phosphorene), and a change of channel 0.41 eV, against 0.73 for predicting none. Beyond those, only the dichalcogenides of Mo and W, PtSe₂, InSe and GaSe were compared. The other properties, the metallic compounds and most of the other contacts weren't.", "properties": {"electron barrier": {"bar": "missed, with an error of 0.23 eV in a change of contact in spectra, against 0.20 for predicting no change, though it met the bar in devices and, over all the spectra, for a change of channel", "least_change_taken_as_resolved": "0.45 eV"}, "hole barrier": {"bar": "missed, with an error of 0.23 eV in a change of contact in spectra, against 0.20 for predicting no change, though it met the bar in devices and, over all the spectra, for a change of channel", "least_change_taken_as_resolved": "0.45 eV"}}, "failed": {"a barrier's change between two contacts, against spectra": "an error in a change of 0.23 eV, against a bar of 0.40 and 0.20 for predicting no change, though it beat that against devices"}}, "limits": "This is an ideal, clean and static contact to an undoped sheet, unlike a metal that is evaporated straight onto one. The free sheet's edges are moved rigidly, which leaves out the contact's screening of the gap and the mixing of their states. Barriers read from transistors can be far lower. Only pure Fe, Co and Ni have spin, and no charge density wave is looked for, though a contact's free top layer can relax into one. A thin slab's work function and the change in its vacuum level swing with its thickness, and the sheet can settle differently on each slab. Here the two slabs' changes are 0.05 eV apart (0.9% of the work function).", "caution": "Some of these results are doubtful; see the notes after them.", "definitions": "The electron barrier is the sheet's conduction edge less the Fermi level, and the hole barrier the Fermi level less its valence edge. The spacing is between the two facing planes of atoms. The work of separation parts the two without letting either relax.", "free_sheet": {"structure": "1T", "lattice_A": [3.792, 3.792], "ionisation_energy_eV": 6.015, "electron_affinity_eV": 4.972}, "values": {"electron_barrier_eV": 0.294, "hole_barrier_eV": 0.748, "work_function_of_slab_underside_eV": 5.086, "vacuum_level_change_on_adding_sheet_eV": -0.091, "rigid_work_of_separation_J_per_m2": 1.493, "spacing_between_outer_planes_A": 2.405}, "cells": [{"contact_thickness": "4 planes", "contact_strains": [0.0113, 0.0113], "area_A2": 87.18, "weight": 0.5, "values": {"electron_barrier_eV": 0.291, "hole_barrier_eV": 0.752, "work_function_of_slab_underside_eV": 5.11, "vacuum_level_change_on_adding_sheet_eV": -0.115, "rigid_work_of_separation_J_per_m2": 1.497, "spacing_between_outer_planes_A": 2.402}, "largest_force_eV_per_A": 0.031, "structure_from_learned_potential": {"cell_A": [[-1.896, 9.853, 0.0], [-7.585, -6.568, 0.0], [0.0, 0.0, 26.126]], "symbols": ["Zr", "Se", "Se", "Zr", "Se", "Se", "Zr", "Se", "Se", "Zr", "Se", "Se", "Zr", "Se", "Se", "Zr", "Se", "Se", "Zr", "Se", "Se", "Re", "Re", "Re", "Re", "Re", "Re", "Re", "Re", "Re", "Re", "Re", "Re", "Re", "Re", "Re", "Re", "Re", "Re", "Re", "Re", "Re", "Re", "Re", "Re", "Re", "Re", "Re", "Re", "Re", "Re", "Re", "Re", "Re", "Re", "Re", "Re", "Re", "Re", "Re", "Re", "Re", "Re", "Re", "Re", "Re", "Re", "Re", "Re", "Re", "Re", "Re", "Re"], "positions_A": [[-13.882, -0.904, 17.42], [-13.858, 1.262, 18.988], [-11.941, 0.071, 15.762], [-15.731, 2.358, 17.431], [-15.637, 4.478, 19.126], [-13.799, 3.522, 15.765], [-11.983, 2.327, 17.412], [-11.963, 4.494, 19.017], [-9.905, 3.416, 16.021], [-13.824, 5.67, 17.51], [-13.908, 7.857, 19.023], [-11.964, 6.737, 15.702], [-8.171, 2.357, 17.854], [-8.171, 4.687, 19.119], [-6.39, 3.328, 16.023], [-10.117, 5.663, 17.505], [-10.027, 7.857, 19.03], [-8.258, 6.767, 15.765], [-11.959, 8.877, 17.513], [-12.09, 11.051, 19.116], [-10.116, 10.176, 16.024], [-0.015, 0.006, 13.497], [-1.192, 2.522, 13.477], [-2.797, 0.235, 13.483], [-4.377, -2.021, 13.412], [-5.979, -4.289, 13.481], [-2.319, 5.034, 13.474], [-3.929, 2.802, 13.475], [-5.539, 0.502, 13.48], [-7.122, -1.781, 13.482], [-3.507, 7.578, 13.48], [-5.109, 5.336, 13.483], [-6.698, 3.044, 13.498], [-8.311, 0.741, 13.498], [-1.459, -0.674, 11.386], [-2.625, 1.853, 11.386], [-4.23, -0.421, 11.386], [-5.834, -2.695, 11.386], [-7.439, -4.968, 11.386], [-3.792, 4.379, 11.386], [-5.397, 2.105, 11.386], [-7.001, -0.168, 11.386], [-1.021, 4.126, 11.386], [-4.959, 6.905, 11.386], [-6.564, 4.632, 11.386], [-8.168, 2.358, 11.386], [-2.188, 6.653, 11.386], [0.0, 0.0, 9.084], [-1.167, 2.526, 9.084], [-2.771, 0.253, 9.084], [-4.376, -2.021, 9.084], [-5.98, -4.295, 9.084], [-2.334, 5.053, 9.084], [-3.938, 2.779, 9.084], [-5.543, 0.505, 9.084], [-7.147, -1.768, 9.084], [-3.501, 7.579, 9.084], [-5.105, 5.305, 9.084], [-6.71, 3.032, 9.084], [-8.314, 0.758, 9.084], [-1.459, -0.674, 7.0], [-2.625, 1.853, 7.0], [-4.23, -0.421, 7.0], [-5.834, -2.695, 7.0], [-7.439, -4.968, 7.0], [-3.792, 4.379, 7.0], [-5.397, 2.105, 7.0], [-7.001, -0.168, 7.0], [-1.021, 4.126, 7.0], [-4.959, 6.905, 7.0], [-6.564, 4.632, 7.0], [-8.168, 2.358, 7.0], [-2.188, 6.653, 7.0]]}, "structure_after_dft": {"cell_A": [[-1.896, 9.853, 0.0], [-7.585, -6.568, 0.0], [0.0, 0.0, 26.126]], "symbols": ["Zr", "Se", "Se", "Zr", "Se", "Se", "Zr", "Se", "Se", "Zr", "Se", "Se", "Zr", "Se", "Se", "Zr", "Se", "Se", "Zr", "Se", "Se", "Re", "Re", "Re", "Re", "Re", "Re", "Re", "Re", "Re", "Re", "Re", "Re", "Re", "Re", "Re", "Re", "Re", "Re", "Re", "Re", "Re", "Re", "Re", "Re", "Re", "Re", "Re", "Re", "Re", "Re", "Re", "Re", "Re", "Re", "Re", "Re", "Re", "Re", "Re", "Re", "Re", "Re", "Re", "Re", "Re", "Re", "Re", "Re", "Re", "Re", "Re", "Re"], "positions_A": [[-13.903, -0.884, 17.323], [-13.859, 1.26, 18.937], [-11.885, 0.038, 15.774], [-15.694, 2.37, 17.325], [-15.675, 4.459, 19.081], [-13.788, 3.58, 15.775], [-11.98, 2.294, 17.324], [-11.984, 4.439, 19.005], [-9.927, 3.474, 15.992], [-13.865, 5.695, 17.579], [-13.94, 7.899, 19.004], [-11.963, 6.734, 15.789], [-8.17, 2.355, 17.74], [-8.136, 4.656, 19.08], [-6.324, 3.316, 15.992], [-10.111, 5.606, 17.579], [-9.966, 7.863, 19.005], [-8.32, 6.731, 15.775], [-11.912, 8.9, 17.579], [-12.077, 11.086, 19.08], [-10.158, 10.126, 15.992], [-0.025, -0.003, 13.466], [-1.183, 2.529, 13.477], [-2.787, 0.225, 13.48], [-4.376, -2.021, 13.409], [-5.986, -4.272, 13.469], [-2.329, 5.038, 13.477], [-3.928, 2.791, 13.477], [-5.52, 0.498, 13.468], [-7.116, -1.769, 13.48], [-3.518, 7.563, 13.469], [-5.121, 5.332, 13.48], [-6.699, 3.055, 13.465], [-8.299, 0.737, 13.466], [-1.459, -0.674, 11.398], [-2.625, 1.853, 11.398], [-4.23, -0.421, 11.398], [-5.834, -2.695, 11.398], [-7.439, -4.968, 11.398], [-3.792, 4.379, 11.398], [-5.397, 2.105, 11.398], [-7.001, -0.168, 11.398], [-1.021, 4.126, 11.398], [-4.959, 6.905, 11.398], [-6.564, 4.632, 11.398], [-8.168, 2.358, 11.398], [-2.188, 6.653, 11.398], [0.0, 0.0, 9.073], [-1.167, 2.526, 9.073], [-2.771, 0.253, 9.073], [-4.376, -2.021, 9.073], [-5.98, -4.295, 9.073], [-2.334, 5.053, 9.073], [-3.938, 2.779, 9.073], [-5.543, 0.505, 9.073], [-7.147, -1.768, 9.073], [-3.501, 7.579, 9.073], [-5.105, 5.305, 9.073], [-6.71, 3.032, 9.073], [-8.314, 0.758, 9.073], [-1.459, -0.674, 7.01], [-2.625, 1.853, 7.01], [-4.23, -0.421, 7.01], [-5.834, -2.695, 7.01], [-7.439, -4.968, 7.01], [-3.792, 4.379, 7.01], [-5.397, 2.105, 7.01], [-7.001, -0.168, 7.01], [-1.021, 4.126, 7.01], [-4.959, 6.905, 7.01], [-6.564, 4.632, 7.01], [-8.168, 2.358, 7.01], [-2.188, 6.653, 7.01]]}}, {"contact_thickness": "5 planes", "contact_strains": [0.0113, 0.0113], "area_A2": 87.18, "weight": 0.5, "values": {"electron_barrier_eV": 0.298, "hole_barrier_eV": 0.744, "work_function_of_slab_underside_eV": 5.063, "vacuum_level_change_on_adding_sheet_eV": -0.067, "rigid_work_of_separation_J_per_m2": 1.489, "spacing_between_outer_planes_A": 2.408}, "largest_force_eV_per_A": 0.033, "structure_from_learned_potential": {"cell_A": [[-1.896, 9.853, 0.0], [-7.585, -6.568, 0.0], [0.0, 0.0, 28.355]], "symbols": ["Zr", "Se", "Se", "Zr", "Se", "Se", "Zr", "Se", "Se", "Zr", "Se", "Se", "Zr", "Se", "Se", "Zr", "Se", "Se", "Zr", "Se", "Se", "Re", "Re", "Re", "Re", "Re", "Re", "Re", "Re", "Re", "Re", "Re", "Re", "Re", "Re", "Re", "Re", "Re", "Re", "Re", "Re", "Re", "Re", "Re", "Re", "Re", "Re", "Re", "Re", "Re", "Re", "Re", "Re", "Re", "Re", "Re", "Re", "Re", "Re", "Re", "Re", "Re", "Re", "Re", "Re", "Re", "Re", "Re", "Re", "Re", "Re", "Re", "Re", "Re", "Re", "Re", "Re", "Re", "Re", "Re", "Re", "Re", "Re", "Re", "Re", "Re"], "positions_A": [[-13.881, -0.906, 19.653], [-13.859, 1.262, 21.218], [-11.944, 0.075, 17.991], [-15.733, 2.358, 19.661], [-15.638, 4.477, 21.355], [-13.802, 3.517, 17.994], [-11.984, 2.33, 19.646], [-11.964, 4.497, 21.247], [-9.907, 3.415, 18.248], [-13.827, 5.668, 19.736], [-13.906, 7.854, 21.253], [-11.966, 6.736, 17.933], [-8.172, 2.357, 20.082], [-8.172, 4.686, 21.349], [-6.393, 3.329, 18.251], [-10.115, 5.662, 19.732], [-10.03, 7.856, 21.258], [-8.255, 6.766, 17.994], [-11.962, 8.878, 19.739], [-12.091, 11.05, 21.347], [-10.116, 10.178, 18.252], [-0.016, 0.006, 15.722], [-1.193, 2.521, 15.7], [-2.798, 0.235, 15.706], [-4.378, -2.021, 15.634], [-5.981, -4.29, 15.704], [-2.318, 5.033, 15.698], [-3.93, 2.802, 15.699], [-5.54, 0.503, 15.702], [-7.123, -1.782, 15.706], [-3.507, 7.578, 15.703], [-5.109, 5.335, 15.706], [-6.698, 3.044, 15.722], [-8.312, 0.741, 15.723], [-1.459, -0.674, 13.6], [-2.625, 1.853, 13.6], [-4.23, -0.421, 13.6], [-5.834, -2.695, 13.6], [-7.439, -4.968, 13.6], [-3.792, 4.379, 13.6], [-5.397, 2.105, 13.6], [-7.001, -0.168, 13.6], [-1.021, 4.126, 13.6], [-4.959, 6.905, 13.6], [-6.564, 4.632, 13.6], [-8.168, 2.358, 13.6], [-2.188, 6.653, 13.6], [0.0, 0.0, 11.351], [-1.167, 2.526, 11.351], [-2.771, 0.253, 11.351], [-4.376, -2.021, 11.351], [-5.98, -4.295, 11.351], [-2.334, 5.053, 11.351], [-3.938, 2.779, 11.351], [-5.543, 0.505, 11.351], [-7.147, -1.768, 11.351], [-3.501, 7.579, 11.351], [-5.105, 5.305, 11.351], [-6.71, 3.032, 11.351], [-8.314, 0.758, 11.351], [-1.459, -0.674, 9.094], [-2.625, 1.853, 9.094], [-4.23, -0.421, 9.094], [-5.834, -2.695, 9.094], [-7.439, -4.968, 9.094], [-3.792, 4.379, 9.094], [-5.397, 2.105, 9.094], [-7.001, -0.168, 9.094], [-1.021, 4.126, 9.094], [-4.959, 6.905, 9.094], [-6.564, 4.632, 9.094], [-8.168, 2.358, 9.094], [-2.188, 6.653, 9.094], [0.0, 0.0, 7.0], [-1.167, 2.526, 7.0], [-2.771, 0.253, 7.0], [-4.376, -2.021, 7.0], [-5.98, -4.295, 7.0], [-2.334, 5.053, 7.0], [-3.938, 2.779, 7.0], [-5.543, 0.505, 7.0], [-7.147, -1.768, 7.0], [-3.501, 7.579, 7.0], [-5.105, 5.305, 7.0], [-6.71, 3.032, 7.0], [-8.314, 0.758, 7.0]]}, "structure_after_dft": {"cell_A": [[-1.896, 9.853, 0.0], [-7.585, -6.568, 0.0], [0.0, 0.0, 28.355]], "symbols": ["Zr", "Se", "Se", "Zr", "Se", "Se", "Zr", "Se", "Se", "Zr", "Se", "Se", "Zr", "Se", "Se", "Zr", "Se", "Se", "Zr", "Se", "Se", "Re", "Re", "Re", "Re", "Re", "Re", "Re", "Re", "Re", "Re", "Re", "Re", "Re", "Re", "Re", "Re", "Re", "Re", "Re", "Re", "Re", "Re", "Re", "Re", "Re", "Re", "Re", "Re", "Re", "Re", "Re", "Re", "Re", "Re", "Re", "Re", "Re", "Re", "Re", "Re", "Re", "Re", "Re", "Re", "Re", "Re", "Re", "Re", "Re", "Re", "Re", "Re", "Re", "Re", "Re", "Re", "Re", "Re", "Re", "Re", "Re", "Re", "Re", "Re", "Re"], "positions_A": [[-13.894, -0.887, 19.562], [-13.86, 1.258, 21.17], [-11.888, 0.042, 18.003], [-15.703, 2.36, 19.565], [-15.664, 4.456, 21.318], [-13.793, 3.575, 18.004], [-11.986, 2.304, 19.563], [-11.982, 4.444, 21.235], [-9.911, 3.454, 18.237], [-13.857, 5.691, 19.794], [-13.938, 7.892, 21.234], [-11.964, 6.733, 18.0], [-8.172, 2.353, 20.018], [-8.143, 4.667, 21.317], [-6.352, 3.308, 18.238], [-10.116, 5.614, 19.794], [-9.974, 7.862, 21.235], [-8.317, 6.729, 18.004], [-11.92, 8.892, 19.794], [-12.088, 11.074, 21.316], [-10.152, 10.15, 18.238], [-0.032, -0.009, 15.706], [-1.186, 2.525, 15.7], [-2.79, 0.223, 15.702], [-4.376, -2.021, 15.619], [-5.992, -4.275, 15.699], [-2.324, 5.036, 15.7], [-3.929, 2.795, 15.7], [-5.52, 0.505, 15.698], [-7.113, -1.77, 15.703], [-3.512, 7.559, 15.699], [-5.121, 5.336, 15.703], [-6.702, 3.063, 15.706], [-8.291, 0.735, 15.706], [-1.459, -0.674, 13.598], [-2.625, 1.853, 13.598], [-4.23, -0.421, 13.598], [-5.834, -2.695, 13.598], [-7.439, -4.968, 13.598], [-3.792, 4.379, 13.598], [-5.397, 2.105, 13.598], [-7.001, -0.168, 13.598], [-1.021, 4.126, 13.598], [-4.959, 6.905, 13.598], [-6.564, 4.632, 13.598], [-8.168, 2.358, 13.598], [-2.188, 6.653, 13.598], [0.0, 0.0, 11.346], [-1.167, 2.526, 11.346], [-2.771, 0.253, 11.346], [-4.376, -2.021, 11.346], [-5.98, -4.295, 11.346], [-2.334, 5.053, 11.346], [-3.938, 2.779, 11.346], [-5.543, 0.505, 11.346], [-7.147, -1.768, 11.346], [-3.501, 7.579, 11.346], [-5.105, 5.305, 11.346], [-6.71, 3.032, 11.346], [-8.314, 0.758, 11.346], [-1.459, -0.674, 9.108], [-2.625, 1.853, 9.108], [-4.23, -0.421, 9.108], [-5.834, -2.695, 9.108], [-7.439, -4.968, 9.108], [-3.792, 4.379, 9.108], [-5.397, 2.105, 9.108], [-7.001, -0.168, 9.108], [-1.021, 4.126, 9.108], [-4.959, 6.905, 9.108], [-6.564, 4.632, 9.108], [-8.168, 2.358, 9.108], [-2.188, 6.653, 9.108], [0.0, 0.0, 7.013], [-1.167, 2.526, 7.013], [-2.771, 0.253, 7.013], [-4.376, -2.021, 7.013], [-5.98, -4.295, 7.013], [-2.334, 5.053, 7.013], [-3.938, 2.779, 7.013], [-5.543, 0.505, 7.013], [-7.147, -1.768, 7.013], [-3.501, 7.579, 7.013], [-5.105, 5.305, 7.013], [-6.71, 3.032, 7.013], [-8.314, 0.758, 7.013]]}}], "notes_on_the_results": {"notes": ["the sheet is chemically bound, by over 1 J/m², so mixed states may lie in its gap, and the barriers only say where the free sheet's edges would lie"]}, "run_times": ["starting structure from the learned potential PET-MAD, 2 runs (73 to 86 atoms): 59 to 68 s each on 16 vCPUs (AMD EPYC).", "r²SCAN+rVV10 relaxation in our DFT code, 2 runs (73 to 86 atoms): 424 to 555 s each on 16 vCPUs (AMD EPYC).", "r²SCAN+rVV10 single point in our DFT code, 2 runs (73 to 86 atoms): 123 to 155 s each on 60 vCPUs (Intel Xeon).", "r²SCAN+rVV10 single points on the whole and its two parts in our DFT code, 2 runs (73 to 86 atoms): 189 to 439 s each on 16 vCPUs (AMD EPYC, Intel Xeon).", "single point in r²SCAN+rVV10, in our DFT code, 2 runs (52 to 65 atoms): 133 to 168 s each on 16 vCPUs (AMD EPYC, Intel Xeon)."]}